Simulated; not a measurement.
{"formula": "Nb2Te3O11", "space_group": "P2_12_12", "property": "surface energy and band edges", "of": {"face": "(0 1 1)", "termination": "O, with O at 0.11 Å and Te at 0.65 Å beneath it as cut"}, "method": {"name": "r²SCAN on a slab", "program": "dft"}, "notes": ["The cut isn't flat, but goes round some atoms.", "The cut breaks 3.2 Nb–O (2.24 Å) and 1.6 Te–O (1.88 Å) bonds per nm², for the two new faces together.", "The slab is bare and stoichiometric. A learned potential (PET-OMat) chose its cut and starting positions, from which r²SCAN relaxed it, with its middle held.", "The values leave out spin–orbit coupling.", "The remaining notes are on the crystal's structure and ground state.", "In a wide-gap oxide of Ti, V, Nb, Ta, Mo or W, the gap in r²SCAN is typically 0 to 15% below the measured edge of absorption, by our tests."], "caution": "Some of these results are doubtful; see the notes after them.", "structure": {"cell": {"a": 7.8, "b": 15.764, "c": 4.028}, "sites": [["Nb", "4c", 0.1284, 0.3983, 0.2523], ["Te", "2a", 0, 0, 0.1372], ["Te", "4c", 0.1902, 0.2032, 0.8587], ["O", "2b", 0, 0.5, 0.1959], ["O", "4c", 0.0819, 0.6722, 0.2114], ["O", "4c", 0.1366, 0.1148, 0.1597], ["O", "4c", 0.1461, 0.9563, 0.8063], ["O", "4c", 0.1485, 0.3933, 0.697], ["O", "4c", 0.2486, 0.782, 0.8123]], "relaxed_in": "r²SCAN", "starting_structure": "a measured one from the Crystallography Open Database", "slab": {"atoms": 160, "thickness_A": 19.5, "surface_cell": {"a": 7.8, "b": 16.27, "gamma": 90.0}}}, "values": {"surface_energy_J_per_m2": null, "ionisation_energy_eV": null, "electron_affinity_eV": null}, "ground_state": {"method": "r²SCAN", "program": "dft", "energy_above_hull_meV_per_atom": 0, "magnetic_order": "none"}, "notes_on_the_results": {"notes": ["More than 3.5 Å below the face, neighbouring atoms move 0.6 Å against each other as the slab relaxes, so it may no longer be a piece of this crystal. So its figures are unreliable, and none is given as a value."], "on_the_method": {"known_error": "None applies, since it gives no value."}}, "run_times": {"this_property": ["The learned potential PET-OMat, first guess at the structure, which DFT may not use (32 atoms): 14 s on 4 vCPUs (Intel Xeon).", "The learned potential PET-OMat, screening and relaxations of candidate slabs, 3 runs (at most 128 atoms): from 4.2 min (1 face) to 27 min (13 faces) on 16 vCPUs (AMD EPYC), summing to 39 min.", "r²SCAN relaxation in a fixed cell, 7 runs (cell with vacuum): from 24 s (32 atoms, 12 k-points, 9 steps) to 2.5 min (160 atoms, 3 k-points, 10 steps) on 16 vCPUs (AMD EPYC), summing to 10 min.", "r²SCAN single point, 8 runs (cell with vacuum): from 13 s (32 atoms, 15 k-points) to 2.1 min (160 atoms, 6 k-points) on 16 vCPUs (AMD EPYC), summing to 7.7 min.", "r²SCAN single point, 4 runs (32 atoms): from 28 s (6 k-points, cell with vacuum) to 38 s (42 k-points) on 4 vCPUs (AMD EPYC), summing to 2.3 min.", "r²SCAN single point with band energies, 3 runs (cell with vacuum): from 72 s (64 atoms, 15 k-points, bands at 26 k-points) to 5.6 min (160 atoms, 6 k-points, bands at 14 k-points) on 16 vCPUs (AMD EPYC), summing to 12 min.", "r²SCAN single point with band energies, 2 runs (32 atoms, bands at 1 k-point): 21 s (18 k-points) and 28 s (20 k-points) on 4 vCPUs (AMD EPYC).", "HSE06 single point with band energies (32 atoms, 18 k-points, bands at 2 k-points): 65 s on 16 vCPUs (Intel Xeon).", "HSE06 single point, 2 runs (cell with vacuum): 44 s (32 atoms, 6 k-points) and 2.1 min (96 atoms, 2 k-points) on 16 vCPUs (AMD EPYC).", "Together these used 19 vCPU-hours.", "These runs were for 4 cuts of its faces together."]}}